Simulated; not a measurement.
{"formula": "RbTiF4", "space_group": "Cmcm", "property": "relaxed structure and formation energy", "method": {"name": "r²SCAN+U (U = 1.4 eV on Ti)", "program": "dft", "known_error": "On oxides and halides with a U in our tests, it missed measured formation enthalpies by 0.03 eV per atom and volumes by 1% on average. Its competing phases and elements may have used any of our builds. Put on one zero, their energies agreed within 0.13 meV per atom in nine of ten, but about one magnetic run in fifty ended in another state."}, "notes": ["A learned potential took the relaxation's first steps, and DFT finished it. No distortion of lower symmetry was looked for, except any that an order of spins or orbitals brings, so the crystal may be unstable against one.", "The hull is built from a list of measured and predicted phases of these elements, in the same method. Most of those were relaxed by a learned potential and then loosely by DFT, which in a few left the potential's cell as it was.", "The energies of the metals with a U, and of O₂, F₂ and Cl₂, each have a shift that is fitted to measured formation enthalpies.", "In our tests on fluorides of Cr and Co, the method favoured the metal's higher valence by about 0.2 eV per metal atom, which bears on the energy above the hull.", "A label such as F1 counts that element's sites, in the structure's order.", "The formation energy is relative to bcc Rb, Ti's fitted energy and F₂'s fitted energy.", "Its gap is called direct or indirect in the zone of the magnetic cell, which is twice as large as the crystal's primitive cell and folds its bands.", "In our tests on five chlorides and bromides, the gap in r²SCAN with a U was up to 1.5 eV too narrow. We have tested no fluoride, whose gap may be several eV too narrow.", "r²SCAN+U can choose the wrong magnetic order, or give one to a crystal that really has none.", "A U can give moments to a compound with one d electron that really has none, as it does the metal SrVO₃, and VO₂, whose ions really pair."], "caution": "Some of these results are doubtful; see the notes after them.", "structure": {"cell": {"a": 4.076, "b": 12.609, "c": 7.955}, "sites": [["Rb", "4c", 0, 0.2721, 0.25], ["Ti", "4a", 0, 0, 0], ["F", "4b", 0, 0.5, 0], ["F", "4c", 0, 0.0346, 0.25], ["F", "8f", 0, 0.1477, 0.5461]], "relaxed_in": "r²SCAN+U (U = 1.4 eV on Ti)", "before_relaxation": {"source": "a calculated one, made by putting other elements into a structure from the Materials Project or the Crystallography Open Database and relaxing it with the learned potential PET-OMat", "space_group": "Cmcm", "cell": {"a": 4.056, "b": 13.059, "c": 7.997}, "sites": [["Rb", "4c", 0, 0.2695, 0.25], ["Ti", "4a", 0, 0, 0], ["F", "4b", 0, 0.5, 0], ["F", "4c", 0, 0.0299, 0.25], ["F", "8f", 0, 0.1455, 0.5435]]}}, "values": {"formation_energy_eV_per_atom": -3.54, "energy_above_hull_meV_per_atom": 0, "band_gap_eV": 2.18, "gap_is_direct": true, "least_direct_gap_eV": 2.18, "density_g_per_cm3": 3.4, "volume_Å3_per_atom": 17.03, "magnetic_order": "antiferromagnetic", "kind_of_order_is_decided_in_this_method": true, "net_moment_μB_per_formula_unit": 0.0, "dimensions_of_bonding": 3, "is_polar": false, "nearest_neighbours_Å": {"Ti–F": 1.9, "Rb–F": 2.79}, "neighbours": {"Rb": "7 F (4 at 2.79, 2 at 2.83 and 1 at 2.99 Å) [2 more F at 3.49 Å]", "Ti": "6 F (2 at 1.90 and 4 at 2.04 Å) [TiF₆ octahedron]", "F1": "2 Ti at 2.04 Å (180° apart)", "F2": "2 Ti at 2.04 Å (155° apart) and 1 Rb at 2.99 Å", "F3": "1 Ti at 1.90 Å and 3 Rb (2 at 2.79 and 1 at 2.83 Å)"}, "shortest_distances_of_other_pairs_Å": {"Rb–Ti": 3.97, "Ti–Ti": 3.98}, "lowest_mixture_of_other_formulas": [{"formula": "Rb2TiF5", "space_group": "C2/m", "share_of_atoms": 0.667, "formation_energy_eV_per_atom": -3.403, "structure_is_from": "OQMD"}, {"formula": "TiF3", "space_group": "C2/c", "share_of_atoms": 0.333, "formation_energy_eV_per_atom": -3.682, "structure_is_from": "the Materials Project"}], "energy_above_that_mixture_meV_per_atom": -44}, "notes_on_the_results": {"notes": ["Through its 6 F, Ti shares corners with 4 Ti (Ti–F–Ti 155 to 180°). That count leaves out Rb.", "Another structure of this formula, one built by analogy with a form of CsTiF₄, in space group P4/nmm, lies 1 meV per atom below the crystal, which counts as a tie, and its volume is about 7% smaller.", "Occupations of the d shells' natural orbitals, out of 1 for each spin, with U = 1.4 eV on Ti: Ti, majority 0.99, 0.20, 0.14, 0.10 × 2 and minority 0.19, 0.14, 0.09 × 2, 0.07.", "The electrons with a U may settle in several states, and this is the lowest that a search found in this cell."]}, "run_times": {"relaxation_and_ground_state": ["r²SCAN+U single point, 17 runs: from 6 s (12 atoms, 45 k-points, light settings) to 39 s (24 atoms, 24 k-points, spin-polarised, light settings) on 4 vCPUs, summing to 4.3 min.", "r²SCAN+U single point, 3 runs (spin-polarised): from 13 s (12 atoms, 216 k-points) to 24 s (24 atoms, 150 k-points) on 16 vCPUs (AMD EPYC), summing to 51 s.", "r²SCAN+U search for the lowest filling of the orbitals, 2 runs (spin-polarised, light settings): 10 s (24 atoms, 6 k-points) and 3.2 min (12 atoms, 12 k-points) on 4 vCPUs.", "r²SCAN+U relaxation (12 atoms, 48 k-points, spin-polarised, 6 steps): 11 s on 16 vCPUs (AMD EPYC).", "r²SCAN+U single point with band energies, 2 runs (24 atoms, 150 k-points, spin-polarised): 24 s (bands at 31 k-points) and 50 s (bands at 84 k-points) on 16 vCPUs (AMD EPYC).", "Together these used 67 vCPU-minutes."]}}